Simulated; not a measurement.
{"formula": "SrSbAsO6", "space_group": "P312", "property": "relaxed structure and formation energy", "method": {"name": "r²SCAN", "program": "dft", "known_error": "On oxides and halides in our tests, it missed measured formation enthalpies by 0.07 eV per atom and volumes by 1% on average. Its competing phases and elements may have used one too. Put on one zero, their energies agreed within 0.13 meV per atom in nine of ten, but about one magnetic run in fifty ended in another state."}, "notes": ["A learned potential took the relaxation's first steps, and DFT finished it. No distortion of lower symmetry was looked for, except any that an order of spins or orbitals brings, so the crystal may be unstable against one.", "The values with spin–orbit coupling rest on a further run, with no atom moved. All the others leave it out.", "The hull is built from a list of measured and predicted phases of these elements, in the same method. Most of those were relaxed by a learned potential and then loosely by DFT, which in a few left the potential's cell as it was.", "Our list of phases has no other structure of this formula, so none was compared.", "The gap in r²SCAN is typically 20 to 30% too narrow, by our tests."], "structure": {"cell": {"a": 5.088, "c": 5.422}, "sites": [["Sr", "1a", 0, 0, 0], ["Sb", "1d", "1/3", "2/3", 0.5], ["As", "1f", "2/3", "1/3", 0.5], ["O", "6l", 0.3896, 0.0204, 0.3031]], "relaxed_in": "r²SCAN", "before_relaxation": {"source": "a calculated one from the Alexandria database", "space_group": "P312", "cell": {"a": 5.16, "c": 5.468}, "sites": [["Sr", "1a", 0, 0, 0], ["Sb", "1d", "1/3", "2/3", 0.5], ["As", "1f", "2/3", "1/3", 0.5], ["O", "6l", 0.3899, 0.0196, 0.3008]]}}, "values": {"formation_energy_eV_per_atom": -1.99, "energy_above_hull_meV_per_atom": 17, "cohesive_energy_eV_per_atom": 4.69, "band_gap_eV": 3.91, "gap_is_direct": false, "least_direct_gap_eV": 4.09, "density_g_per_cm3": 5.19, "volume_Å3_per_atom": 13.51, "magnetic_order": "none", "formation_energy_with_spin_orbit_eV_per_atom": -1.985, "band_gap_with_spin_orbit_eV": 3.91, "least_direct_gap_with_spin_orbit_eV": 4.09, "dimensions_of_bonding": 3, "is_polar": false, "nearest_neighbours_Å": {"As–O": 1.85, "Sb–O": 1.99, "Sr–O": 2.54}, "neighbours": {"Sr": "6 O at 2.54 Å [SrO₆ octahedron, angles 83 to 100°]", "Sb": "6 O at 1.99 Å [SbO₆ octahedron, angles 77 to 97°]", "As": "6 O at 1.85 Å [AsO₆ octahedron, angles 84 to 97°]", "O": "1 As at 1.85 Å, 1 Sb at 1.99 Å (As–O–Sb 100°) and 1 Sr at 2.54 Å"}, "shortest_distances_of_other_pairs_Å": {"Sr–Sb": 4.0}, "lowest_mixture_of_other_formulas": [{"formula": "SrAs2O6", "space_group": "P6_3/mcm", "share_of_atoms": 0.5, "formation_energy_eV_per_atom": -1.934, "structure_is_from": "the Materials Project"}, {"formula": "SrSb2O6", "space_group": "P-31m", "share_of_atoms": 0.5, "formation_energy_eV_per_atom": -2.081, "structure_is_from": "the Materials Project"}], "energy_above_that_mixture_meV_per_atom": 17}, "notes_on_the_results": {"notes": ["Through its 6 O, Sr shares corners with 6 Sb and 6 As. Through its 6 O, Sb shares edges with 3 As, and corners with 6 Sr. Through its 6 O, As shares edges with 3 Sb, and corners with 6 Sr.", "The formation energy is relative to fcc Sr (ferromagnetic in r²SCAN, unlike the real metal; the moments lower that metal by about 8 meV per Sr atom), rhombohedral Sb, black As (not its usual form) and O₂ molecules.", "No moments survive from a start with parallel spins.", "The band gap is indirect, from a point near k = (0.34, 0.31, 0.23) to Γ. The least direct gap lies at Γ. Here k is in the reciprocal axes of the conventional cell."]}, "run_times": {"relaxation_and_ground_state": ["The learned potential PET-MAD, first guess at the structure, which DFT may not use (9 atoms): 12 s on 4 vCPUs (Intel Xeon).", "r²SCAN single point, 3 runs (9 atoms): from 6 s (4×4×4 k-mesh) to 16 s (448 k-points) on 4 vCPUs (AMD EPYC), summing to 33 s.", "r²SCAN relaxation (9 atoms, 81 k-points, 5 steps): 12 s on 4 vCPUs (AMD EPYC).", "r²SCAN single point with band energies, 3 runs (9 atoms, 81 k-points): from 8 s (bands at 15 k-points) to 16 s (bands at 66 k-points) on 4 vCPUs (AMD EPYC), summing to 35 s.", "r²SCAN+SOC single point with band energies (9 atoms, 4×4×4 k-mesh, bands at 11 k-points): 20 s on 4 vCPUs (AMD EPYC).", "Together these used 7.5 vCPU-minutes."]}}